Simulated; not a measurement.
{"material": "amorphous SiO₂/largely crystalline HfO₂ with an oxide layer of Ba, at 3.6×10¹⁴ cations/cm²", "family": "thinner and thicker dipole layers between amorphous silica and largely crystalline hafnia", "design": {"dopant": "Ba", "codopant": null, "share": 50, "cations": 4}, "added_cations_1e14_per_cm2": {"Ba": 3.63}, "method": "Learned potentials made this structure. NEP89 quenched the two films, and PET-MAD relaxed them, and then, with every mass set to 25 u, melted the middle of the stack at 5000 K, held it at 3200 K for 4.5 ps, cooled it to 1400 K in 9 ps and then to 100 K, and relaxed it. r²SCAN at 500 eV (PAW, Γ point, dipole correction) then relaxed it for up to 12 steps, towards 0.12 eV/Å. Atoms tagged 0 stayed where the potentials put them, and those tagged 2 moved as one body. The undoped stacks' and crystalline oxides' values were calculated beforehand in the DFT code, with the same PAW files. A threshold shift is the vacuum step of a blank, which is the same stack with a layer of HfO₂, less this stack's. The blank's layer has as many cations as this one. What HSE06 adds to the blank is taken from a blank with eight. No cell was tested for whether bonds still join the silica to the hafnia.", "check_against_measurements": "At this dose the method failed its check. With La, Al and Y, mean shifts from the blank were 0.165 V off, where predicting no shift gives 0.166, though the three came out in the measured order. From the stack with no layer, which wasn't the check's zero, they were 0.05 V off. The measured values were interpolated or scaled from other doses, and the other elements and quantities are unchecked at this one. No measured shift was compared for Ba.", "limits": "There is no silicon channel, gate metal or fixed charge, and the layer was put at the interface by hand. The potentials have no explicit long-range electrostatics. PET-MAD's energies favour large dipoles more than r²SCAN's do, so it probably exaggerates differences between layers. The slab's free faces can set its gap. The melt's height is fixed by an assumed volume for each oxide, which the added thickness mostly repeats.", "note": "This is one small glass. Its step scatters from glass to glass by 0.6 to 1.2 V, depending on the layer, so only the mean of many is a prediction. A state's shares are as the DFT code divides it among the atoms, and another division would give other shares.", "zero_of_the_shifts": "The blank only adds HfO₂ to HfO₂, which should shift nothing, yet its vacuum step lies 0.21 ± 0.05 V from that of the stack with no layer, for an unknown cause. So the zero of these shifts is unsure by about that much, and those from the blank were mostly more negative than the measured ones.", "threshold_shift_of_all_cells_V": {"mean": -0.871, "standard_error": 0.087, "cells": 127, "mean_from_the_stack_with_no_layer": -0.658}, "r2SCAN": {"vacuum_step_hafnia_less_silica_eV": -1.374, "slab_gap_eV": 3.378, "highest_filled_state_shares": {"O": 0.92, "Si": 0.05, "Hf": 0.0, "Ba": 0.03}, "lowest_empty_state_shares": {"O": 0.41, "Si": 0.0, "Hf": 0.59, "Ba": 0.0}, "threshold_shift_V": 0.388, "largest_force_left_eV_per_angstrom": 0.082, "dopants": {"Ba": {"effective_coordination_number": 5.24, "oxygen_bond_angstrom": 2.714, "share_of_its_oxygens_on_Si": 0.71, "share_of_its_oxygens_on_Hf": 0.43}}, "Si_O_Si_bridges": 41, "oxygens_on_one_Si": 14, "O_O_bonds": 0}, "structure_from_the_learned_potentials": {"cell_angstrom": [10.5, 10.5, 28.0], "elements": "O O Si O O O O O O Si Si O Si Si Si O O O Si O O O Si O O O Si Si O O Si O O O Si O Si O O Si O O O O O Si O Si O Si Si O O Si Si Si O O O O O Si O O O O Si Si O O O O Hf Hf O Hf O O Hf O Hf O O Hf Hf O Hf O Hf O O O O O O Hf O O O O O Hf O Hf O O Hf Hf O O Hf O O O O O O O O O Hf O O O O Hf O O Hf Hf Hf O O Hf O Hf Hf O O O O O Hf O O Ba O Ba Ba O Ba O", "tags": "10000100011111010100010000011110100100011101110110011100100100010010101011121212111122212122221111112211112121212221212212112212111122222222112211111111", "positions_angstrom": [[5.265, 4.556, 10.068], [2.27, 1.735, 8.321], [4.449, 5.534, 6.124], [8.019, 7.15, 5.131], [8.524, 3.012, 6.356], [9.551, 3.494, 12.512], [5.318, 6.712, 5.383], [0.569, 9.319, 8.571], [6.514, 10.289, 7.621], [2.804, 0.722, 9.517], [4.999, 3.062, 13.394], [5.899, 8.546, 9.683], [2.462, 4.075, 14.333], [2.289, 8.5, 13.752], [6.81, 8.898, 8.439], [2.36, 10.19, 13.279], [5.598, 1.404, 5.758], [8.352, 9.113, 9.091], [6.651, 0.181, 6.023], [6.735, 7.722, 7.329], [9.37, 0.597, 7.775], [1.557, 4.466, 13.058], [8.494, 4.187, 7.468], [1.124, 5.967, 8.247], [9.398, 8.479, 6.822], [2.342, 7.92, 7.1], [1.857, 1.486, 6.734], [0.617, 3.557, 12.083], [4.099, 1.248, 10.279], [1.197, 5.976, 16.936], [1.29, 0.434, 12.226], [7.057, 4.287, 8.169], [5.118, 1.636, 12.626], [2.818, 5.676, 6.03], [5.484, 4.293, 8.513], [3.194, 5.373, 14.873], [4.62, 2.615, 6.256], [8.17, 0.663, 5.586], [8.886, 5.684, 7.052], [5.97, 8.355, 11.328], [3.59, 2.886, 14.213], [7.218, 4.985, 11.838], [1.88, 10.378, 6.502], [5.262, 6.858, 11.538], [1.272, 2.073, 12.455], [0.078, 4.943, 9.284], [4.791, 5.529, 7.719], [1.657, 2.942, 17.047], [5.315, 1.688, 16.5], [1.972, 9.331, 7.735], [1.638, 6.504, 6.78], [6.719, 0.989, 10.627], [3.762, 8.089, 14.452], [5.678, 5.288, 11.464], [9.27, 1.555, 6.452], [6.573, 7.714, 5.709], [9.635, 5.981, 9.956], [0.367, 1.914, 6.175], [4.869, 4.063, 5.524], [10.288, 10.457, 12.509], [4.868, 2.918, 7.858], [9.285, 6.987, 6.17], [3.149, 9.836, 8.727], [5.035, 9.682, 11.81], [9.59, 3.572, 8.496], [6.321, 9.27, 5.237], [5.307, 0.725, 11.244], [9.541, 9.507, 8.078], [1.664, 0.367, 10.632], [3.066, 2.214, 5.936], [0.804, 3.972, 10.483], [0.346, 6.641, 5.778], [4.914, 4.902, 18.438], [8.364, 10.418, 18.462], [10.069, 0.78, 19.264], [3.074, 0.825, 21.332], [6.63, 0.632, 19.245], [8.324, 9.917, 20.853], [4.132, 8.243, 18.608], [6.572, 7.512, 22.866], [1.294, 0.02, 18.625], [2.835, 3.69, 17.911], [0.321, 3.632, 17.732], [6.864, 3.066, 16.526], [10.073, 6.073, 21.343], [3.07, 4.698, 22.817], [8.327, 3.408, 22.439], [1.237, 8.637, 15.057], [4.825, 8.66, 22.437], [9.458, 5.672, 14.371], [1.325, 7.189, 21.05], [4.822, 1.943, 21.046], [4.824, 7.191, 21.048], [3.072, 9.949, 22.8], [6.382, 6.099, 19.175], [9.751, 4.991, 16.206], [1.416, 3.449, 15.481], [9.378, 6.987, 16.754], [8.023, 1.23, 16.959], [10.141, 6.125, 19.213], [10.072, 7.511, 22.866], [3.074, 6.072, 21.343], [3.089, 0.823, 19.204], [1.38, 5.128, 18.744], [4.779, 9.769, 17.694], [10.305, 9.638, 17.405], [6.573, 6.075, 21.34], [4.955, 1.225, 18.386], [10.078, 2.258, 22.859], [1.568, 1.338, 17.044], [8.324, 8.662, 22.438], [5.409, 4.673, 16.515], [8.329, 4.667, 20.86], [1.328, 1.942, 21.041], [1.319, 9.914, 20.853], [8.096, 4.848, 17.372], [6.576, 9.954, 22.809], [2.174, 8.635, 18.173], [4.829, 9.915, 20.854], [10.078, 4.701, 22.817], [0.672, 7.939, 16.753], [3.074, 2.255, 22.866], [4.639, 7.004, 17.219], [6.353, 3.147, 14.323], [4.819, 4.665, 20.86], [4.823, 3.408, 22.441], [4.783, 4.41, 12.54], [6.574, 4.701, 22.811], [4.839, 6.328, 15.268], [7.952, 4.601, 13.664], [8.269, 6.612, 18.486], [3.179, 6.043, 19.201], [8.322, 7.192, 21.049], [10.076, 0.823, 21.333], [6.574, 2.261, 22.862], [1.324, 8.658, 22.437], [6.574, 0.826, 21.334], [3.076, 7.509, 22.869], [10.073, 9.952, 22.808], [8.325, 1.942, 21.046], [6.542, 5.934, 14.409], [5.849, 3.148, 18.512], [1.326, 3.407, 22.439], [1.324, 4.663, 20.858], [7.824, 8.526, 18.312], [8.983, 1.517, 10.539], [7.357, 8.446, 12.042], [9.985, 1.044, 15.057], [4.792, 10.445, 14.685], [1.68, 7.683, 12.586], [9.72, 7.591, 11.861], [8.639, 3.403, 15.362]]}, "structure_after_r2SCAN": {"cell_angstrom": [10.5, 10.5, 28.0], "elements": "O O Si O O O O O O Si Si O Si Si Si O O O Si O O O Si O O O Si Si O O Si O O O Si O Si O O Si O O O O O Si O Si O Si Si O O Si Si Si O O O O O Si O O O O Si Si O O O O Hf Hf O Hf O O Hf O Hf O O Hf Hf O Hf O Hf O O O O O O Hf O O O O O Hf O Hf O O Hf Hf O O Hf O O O O O O O O O Hf O O O O Hf O O Hf Hf Hf O O Hf O Hf Hf O O O O O Hf O O Ba O Ba Ba O Ba O", "tags": "10000100011111010100010000011110100100011101110110011100100100010010101011121212111122212122221111112211112121212221212212112212111122222222112211111111", "positions_angstrom": [[5.182, 4.609, 10.037], [2.27, 1.735, 8.321], [4.449, 5.534, 6.124], [8.019, 7.15, 5.131], [8.524, 3.012, 6.356], [9.556, 3.668, 12.457], [5.318, 6.712, 5.383], [0.569, 9.319, 8.571], [6.514, 10.289, 7.621], [2.814, 0.74, 9.503], [4.896, 3.304, 13.336], [5.875, 8.65, 9.679], [2.397, 4.475, 14.16], [2.319, 8.864, 13.582], [6.81, 8.898, 8.439], [2.425, 10.523, 13.176], [5.598, 1.404, 5.758], [8.352, 9.102, 9.086], [6.651, 0.181, 6.023], [6.735, 7.722, 7.329], [9.37, 0.597, 7.775], [1.532, 4.773, 12.838], [8.494, 4.187, 7.468], [1.124, 5.967, 8.247], [9.398, 8.479, 6.822], [2.342, 7.92, 7.1], [1.857, 1.486, 6.734], [0.609, 3.751, 11.983], [4.1, 1.3, 10.251], [1.018, 6.538, 16.685], [1.29, 0.679, 12.168], [7.057, 4.287, 8.169], [5.008, 1.847, 12.622], [2.818, 5.676, 6.03], [5.484, 4.293, 8.513], [3.113, 5.802, 14.638], [4.62, 2.615, 6.256], [8.17, 0.663, 5.586], [8.886, 5.684, 7.052], [5.957, 8.491, 11.322], [3.481, 3.24, 14.158], [7.144, 5.145, 11.646], [1.88, 10.378, 6.502], [5.188, 7.019, 11.485], [1.302, 2.31, 12.386], [0.064, 5.004, 9.24], [4.791, 5.529, 7.719], [1.496, 3.504, 16.864], [5.131, 2.24, 16.327], [1.972, 9.331, 7.735], [1.638, 6.504, 6.78], [6.722, 1.194, 10.715], [3.788, 8.456, 14.247], [5.591, 5.452, 11.364], [9.27, 1.555, 6.452], [6.573, 7.714, 5.709], [9.603, 6.02, 9.922], [0.367, 1.914, 6.175], [4.869, 4.063, 5.524], [10.282, 10.734, 12.475], [4.868, 2.918, 7.858], [9.285, 6.987, 6.17], [3.149, 9.836, 8.727], [5.078, 9.841, 11.828], [9.59, 3.572, 8.496], [6.321, 9.27, 5.237], [5.294, 0.888, 11.274], [9.541, 9.507, 8.078], [1.625, 0.496, 10.583], [3.066, 2.214, 5.936], [0.814, 4.04, 10.379], [0.346, 6.641, 5.778], [4.729, 5.451, 18.21], [8.181, 10.994, 18.217], [9.88, 1.402, 18.991], [2.867, 1.531, 21.058], [6.456, 1.254, 18.988], [8.117, 10.623, 20.579], [3.985, 8.735, 18.315], [6.366, 8.218, 22.592], [1.102, 0.583, 18.388], [2.675, 4.269, 17.721], [0.164, 4.213, 17.538], [6.735, 3.582, 16.347], [9.866, 6.779, 21.069], [2.863, 5.405, 22.543], [8.12, 4.114, 22.166], [1.259, 9.006, 14.877], [4.618, 9.366, 22.163], [9.39, 6.097, 14.079], [1.118, 7.895, 20.777], [4.615, 2.649, 20.772], [4.617, 7.897, 20.774], [2.865, 10.655, 22.526], [6.162, 6.752, 18.904], [9.62, 5.561, 15.963], [1.276, 3.996, 15.3], [9.195, 7.556, 16.454], [7.824, 1.736, 16.687], [9.969, 6.804, 18.934], [9.865, 8.217, 22.592], [2.867, 6.778, 21.069], [2.855, 1.482, 18.956], [1.193, 5.734, 18.494], [4.573, 10.34, 17.487], [10.124, 10.213, 17.155], [6.366, 6.781, 21.066], [4.746, 1.813, 18.183], [9.871, 2.964, 22.586], [1.375, 1.907, 16.826], [8.117, 9.369, 22.164], [5.253, 5.168, 16.316], [8.122, 5.373, 20.586], [1.121, 2.649, 20.767], [1.112, 10.62, 20.579], [7.935, 5.429, 17.137], [6.369, 10.661, 22.535], [2.007, 9.2, 17.941], [4.622, 10.622, 20.58], [9.872, 5.407, 22.543], [0.51, 8.503, 16.546], [2.867, 2.961, 22.592], [4.51, 7.564, 16.892], [6.283, 3.465, 14.201], [4.612, 5.371, 20.587], [4.616, 4.114, 22.167], [4.688, 4.634, 12.462], [6.367, 5.408, 22.537], [4.777, 6.726, 14.996], [7.891, 4.95, 13.473], [8.079, 7.201, 18.185], [2.99, 6.686, 18.925], [8.115, 7.898, 20.775], [9.869, 1.53, 21.059], [6.367, 2.967, 22.588], [1.117, 9.364, 22.164], [6.367, 1.532, 21.06], [2.869, 8.215, 22.595], [9.866, 10.659, 22.534], [8.118, 2.648, 20.772], [6.507, 6.257, 14.202], [5.686, 3.727, 18.334], [1.12, 4.113, 22.165], [1.117, 5.369, 20.584], [7.609, 9.116, 18.004], [8.994, 1.71, 10.465], [7.361, 8.525, 12.008], [9.855, 1.595, 14.819], [4.927, 10.697, 14.739], [1.718, 8.048, 12.41], [9.788, 7.816, 11.715], [8.541, 3.914, 15.227]]}, "run_times": ["melt and quench of 2 cells with the learned potential PET-MAD, 64 runs (152 atoms): 2,449 to 5,325 s each on 4 vCPUs (AMD EPYC, Intel Xeon).", "r²SCAN relaxation, 127 runs (152 atoms): 85 to 1,193 s each on 16 vCPUs (AMD EPYC, Intel Xeon).", "HSE06 single point, 4 runs (152 atoms): 328 to 542 s each on 16 vCPUs (AMD EPYC)."]}